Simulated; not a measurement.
{"formula": "LaNi12B6", "space_group": "Cmc2_1", "property": "sound speeds, the Debye temperature, and rough estimates of the thermal conductivity", "method": {"name": "Christoffel's equation for sound, starting from the crystal as relaxed in revPBE+D3", "program": "dft", "run_in": "revPBE+D3", "by_quantity": ["Debye temperature, longitudinal speed of sound, transverse speed of sound: revPBE+D3, from the elastic constants"], "in_general": "The elastic constants, from strained cells in the ground state's own method, give the speeds and the Debye temperature. Cahill's model gives the conductivity of a glass, and Slack's formula a rough one for the crystal, with no scattering calculated and the anharmonicity guessed from Poisson's ratio. In our test on 51 measured crystals, with r²SCAN's elastic constants, Slack's was typically off by a factor of 2.6, either way. The ground state's own program gives the stresses. Our own scripts fit the elastic constants to them, and apply the published formulas."}, "values": {"longitudinal_sound_speed_of_a_polycrystal_in_km/s": 6.63, "shear_sound_speed_of_a_polycrystal_in_km/s": 3.63, "Debye_mean_of_the_sound_speeds_in_km/s": 4.04, "highest_sound_speed_in_any_direction_in_km/s": 6.92, "lowest_sound_speed_in_any_direction_in_km/s": 3.12, "acoustic_impedance_of_a_polycrystal_in_MRayl": 52.9, "Debye_temperature_from_the_elastic_constants_in_K": 560, "least_lattice_thermal_conductivity_at_300_K_by_Cahill's_model_in_W/(m_K)": 1.34, "lattice_thermal_conductivity_at_300_K_by_Slack's_formula_in_W/(m_K)": null}, "structure": {"cell": {"a": 9.483, "b": 7.309, "c": 10.913}, "sites": [["La", "4a", 0, 0.1681, -0.0007], ["Ni", "4a", 0, 0.2184, 0.4002], ["Ni", "4a", 0, 0.4343, 0.5814], ["Ni", "8b", 0.1325, 0.0112, 0.2456], ["Ni", "8b", 0.1316, 0.3278, 0.7644], ["Ni", "8b", 0.1316, 0.3405, 0.223], ["Ni", "8b", 0.1824, 0.1875, 0.5623], ["Ni", "8b", 0.1923, 0.4645, 0.4316], ["B", "4a", 0, 0.1649, 0.6634], ["B", "4a", 0, 0.485, 0.3411], ["B", "8b", 0.2069, 0.1935, 0.3774], ["B", "8b", 0.2155, 0.46, 0.614]], "relaxed_in": "revPBE+D3", "starting_structure": "a measured one from the Crystallography Open Database"}, "notes_on_the_results": {"notes": ["Sound, from the elastic constants by the DFT code's revPBE+D3: in a polycrystal 6.63 km/s lengthwise and 3.63 in shear, from a bulk modulus of 210 GPa, a shear modulus of 105 GPa and a density of 7.98 g/cm³. Its acoustic impedance is 52.9 MRayl.", "The three waves' speeds in km/s are 6.82, 3.87 and 3.12 along a; 6.92, 3.74 and 3.12 along b; 6.45, 3.87 and 3.74 along c. Over all directions they range from 3.12 to 6.92.", "Debye temperature: 560 K, from a mean speed of 4.04 km/s, which is over the single crystal's directions and weights the slowest waves most.", "Cahill's model gives 1.34 W/(m K) at 300 K for the conductivity that its lattice would have as a glass, which is roughly the least that it could have.", "In revPBE+D3 it is a metal, whose electrons carry and scatter heat, so Slack's estimate is left out."]}, "run_times": {"this_calculation": ["revPBE+D3 relaxation in a fixed cell for the elastic constants, 6 runs (38 atoms, 600 k-points): from 20 min to 51 min (both of those: 6 steps) on 16 vCPUs, summing to 3.5 h."]}}